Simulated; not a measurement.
{"formula": "Gd2MoO3(SeO3)3", "space_group": "P-1", "property": "band gap and magnetic moments under pressure", "method": {"name": "r²SCAN, from cells of slightly less and more volume with the shape and atoms relaxed, at 0 K", "program": "dft", "known_error": "In our tests of r²SCAN on nine mostly stiff crystals without moments, the gap's dE/d ln V was on average 1.0 eV from the measured one and its dE/dP 7 meV per GPa, though a soft crystal's error per GPa can be many times that, and those tests say nothing of a magnet's slopes."}, "notes": ["The remaining notes are on the crystal's structure and ground state.", "In a wide-gap oxide of Ti, V, Nb, Ta, Mo or W, the gap in r²SCAN is typically 0 to 15% below the measured edge of absorption, by our tests.", "r²SCAN can choose the wrong magnetic order, or give one to a crystal that really has none."], "caution": "Some of these results are doubtful; see the notes after them.", "values": {"gap_slope_with_pressure_meV_per_GPa": -2.9, "gap_slope_with_log_volume_eV": 0.22, "least_direct_gap_slope_with_log_volume_eV": -0.02, "log_moment_slope_with_log_volume": 0.01, "hydrostatic_bulk_modulus_GPa": 76.8}, "structure": {"cell": {"a": 6.574, "b": 7.137, "c": 10.891, "alpha": 85.13, "beta": 73.03, "gamma": 86.4}, "sites": [["Gd", "2i", 0.2043, 0.1802, 0.1668], ["Gd", "2i", 0.2684, 0.3601, 0.4897], ["Mo", "2i", 0.2787, 0.1093, 0.7927], ["Se", "2i", 0.2016, 0.6602, 0.2168], ["Se", "2i", 0.2116, 0.8601, 0.5078], ["Se", "2i", 0.3398, 0.6411, 0.8592], ["O", "2i", 0.0393, 0.1901, 0.3933], ["O", "2i", 0.0573, 0.8694, 0.1972], ["O", "2i", 0.0835, 0.601, 0.3803], ["O", "2i", 0.1005, 0.4997, 0.15], ["O", "2i", 0.1788, 0.8315, 0.8208], ["O", "2i", 0.2139, 0.1682, 0.9517], ["O", "2i", 0.2808, 0.0364, 0.5842], ["O", "2i", 0.307, 0.3254, 0.7008], ["O", "2i", 0.3557, 0.6638, 0.5416], ["O", "2i", 0.4306, 0.3457, 0.2677], ["O", "2i", 0.4444, 0.7326, 0.9629], ["O", "2i", 0.455, 0.9735, 0.2345]], "relaxed_in": "r²SCAN", "starting_structure": "a measured one from the Crystallography Open Database"}, "ground_state": {"method": "r²SCAN", "program": "dft", "energy_above_hull_meV_per_atom": 0, "band_gap_eV": 3.23, "magnetic_order": "antiferromagnetic", "kind_of_order_is_decided_in_this_method": false}, "notes_on_the_results": {"notes": ["With 2% less and more volume (steps of 0.02 in ln V), and the shape and atoms relaxed, in the same magnetic order, the pressure changes by +1.63 and −1.44 GPa, which is a bulk modulus of 76.8 GPa. Each 1% of volume changes a by 0.33%, b by 0.31% and c by 0.33%, and the angles too.", "The r²SCAN gap changes by −7 meV when squeezed and by +2 meV when stretched, so dE/d ln V is 0.22 eV and dE/dP is −2.9 meV per GPa. The two sides differ, so that slope is rough.", "The least direct gap changes by −2 meV when squeezed and by −3 meV when stretched, so its dE/d ln V is −0.02 eV and its dE/dP is 0.2 meV per GPa. The two sides differ, so that slope is rough.", "The integral of the spin density's size, which is 0.79 μB per atom, changes by −0.02% when squeezed and by +0.01% when stretched, so d ln m/d ln V is 0.01.", "A slope of under 1 eV in the volume is within the method's error, so even its sign is unsure.", "The remaining notes are on the crystal's structure and ground state.", "The magnetic order is undecided, since the lowest states are too close to rank with confidence."]}, "run_times": {"this_property": ["r²SCAN relaxation in a fixed cell, 11 runs (36 atoms, 90 k-points, spin-polarised): from 4.3 min (3 steps) to 16 min (8 steps) on 16 vCPUs (Intel Xeon), summing to 1.8 h.", "r²SCAN single point with band energies, 3 runs (36 atoms, 90 k-points, bands at 44 k-points, spin-polarised): 2.5 to 3.0 min each on 16 vCPUs (Intel Xeon), summing to 8.1 min.", "Together these used 30 vCPU-hours."]}}